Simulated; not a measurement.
{"formula": "YTiSbO6", "space_group": "P-31c", "property": "spin–orbit splittings at the band edges", "method": {"name": "r²SCAN with spin–orbit coupling", "program": "dft", "known_error": "In our tests on 11 semiconductors with no atom heavier than tellurium, r²SCAN's split-off energies were typically 5% under the measured ones (in Carrier and Wei, arXiv:cond-mat/0403409), while its gaps are usually too narrow, and its spin splittings have had only one test against measurement (Sakano et al., arXiv:1205.3005)."}, "notes": ["The bands, and so the gap, were made self-consistent with spin–orbit coupling, with no atom moved.", "The crystal has an inversion, which with time reversal keeps every level twofold, so no band's spins are split.", "Coordinates of k are in the reciprocal axes of the conventional cell.", "The remaining notes are on the crystal's structure and ground state.", "In a wide-gap oxide of Ti, V, Nb, Ta, Mo or W, the gap in r²SCAN is typically 0 to 15% below the measured edge of absorption, by our tests."], "values": {"r²SCAN_gap_without_the_coupling_eV": 3.5, "r²SCAN_gap_with_the_coupling_eV": 3.5, "valence_top_at": "near k = (0.33, 0, 0)", "conduction_bottom_at": "Γ", "valence_spin_splitting_meV": 0, "valence_spin_splitting_coefficient_α_eV_Å": 0, "conduction_spin_splitting_meV": 0, "conduction_spin_splitting_coefficient_α_eV_Å": 0}, "structure": {"cell": {"a": 5.17, "c": 9.718}, "sites": [["Y", "2b", 0, 0, 0], ["Ti", "2c", "1/3", "2/3", 0.25], ["Sb", "2d", "2/3", "1/3", 0.25], ["O", "12i", 0.002, 0.3626, 0.1392]], "relaxed_in": "r²SCAN", "starting_structure": "a calculated one from the Alexandria database"}, "ground_state": {"method": "r²SCAN", "program": "dft", "energy_above_hull_meV_per_atom": 20, "magnetic_order": "none"}, "notes_on_the_results": {"notes": ["Without the coupling, neither edge is a threefold level that lies clear of the other bands, so no split-off energy is given."]}, "run_times": {"this_property": ["r²SCAN+SOC single point with band energies (18 atoms, 48 k-points, with a search for the band edges over many further k-points): 17 s on 16 vCPUs (AMD EPYC)."]}}